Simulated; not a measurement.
{"formula": "AuAs3", "space_group": "Pmm2", "property": "relaxed structure and formation energy", "method": {"name": "r²SCAN", "program": "dft", "known_error": "On compounds other than oxides and halides in our tests, it missed measured formation enthalpies by 0.06 eV per atom and volumes by 1.6% on average. Its competing phases and elements may have used any of our builds. Put on one zero, their energies agreed within 0.13 meV per atom in nine of ten, but about one magnetic run in fifty ended in another state."}, "notes": ["A learned potential took the relaxation's first steps, and DFT finished it. No distortion of lower symmetry was looked for, except any that an order of spins or orbitals brings, so the crystal may be unstable against one.", "The values with spin–orbit coupling rest on a further run, with no atom moved. All the others leave it out.", "The hull is built from a list of measured and predicted phases of these elements, in the same method. Most of those were relaxed by a learned potential and then loosely by DFT, which in a few left the potential's cell as it was.", "In our tests the cohesive energies of 22 transition metals missed by 0.4 eV per atom on average, and a compound carries its elements' errors in proportion.", "The states at the Fermi level are averaged over about 0.1 eV.", "A label such as As1 counts that element's sites, in the structure's order.", "The formation energy is relative to fcc Au and black As (not its usual form)."], "structure": {"cell": {"a": 3.667, "b": 5.354, "c": 4.072}, "sites": [["Au", "1a", 0, 0, 0], ["As", "1b", 0, 0.5, 0.0468], ["As", "1c", 0.5, 0, 0.5063], ["As", "1d", 0.5, 0.5, 0.4513]], "relaxed_in": "r²SCAN", "before_relaxation": {"source": "a calculated one from the Alexandria database", "space_group": "Pmm2", "cell": {"a": 3.701, "b": 5.424, "c": 4.085}, "sites": [["Au", "1a", 0, 0, 0], ["As", "1b", 0, 0.5, 0.0566], ["As", "1c", 0.5, 0, 0.5051], ["As", "1d", 0.5, 0.5, 0.4688]]}}, "values": {"formation_energy_eV_per_atom": 0.09, "energy_above_hull_meV_per_atom": 120, "cohesive_energy_eV_per_atom": 2.92, "band_gap_eV": 0.0, "states_at_fermi_level_per_eV_per_atom": 0.31, "unenhanced_sommerfeld_coefficient_mJ_per_K2_per_mol_of_atoms": 0.74, "density_g_per_cm3": 8.76, "volume_Å3_per_atom": 19.99, "magnetic_order": "none", "formation_energy_with_spin_orbit_eV_per_atom": 0.087, "band_gap_with_spin_orbit_eV": 0.0, "states_at_fermi_level_with_spin_orbit_per_eV_per_atom": 0.31, "dimensions_of_bonding": 3, "is_polar": true, "nearest_neighbours_Å": {"As–As": 2.46, "Au–As": 2.68}, "neighbours": {"Au": "6 As (2 at 2.68, 2 at 2.72 and 2 at 2.76 Å) [AuAs₆ octahedron, angles 83 to 96°]", "As1": "2 As at 2.46 Å and 2 Au at 2.68 Å", "As2": "2 As at 2.69 Å and 4 Au (2 at 2.72 and 2 at 2.76 Å)", "As3": "4 As (2 at 2.46 and 2 at 2.69 Å)"}, "shortest_distances_of_other_pairs_Å": {"Au–Au": 3.67}, "lowest_mixture_of_other_formulas": [{"formula": "Au2As3", "space_group": "C2/m", "share_of_atoms": 0.625, "formation_energy_eV_per_atom": -0.048, "structure_is_by_analogy": true}, {"formula": "As", "share_of_atoms": 0.375}], "energy_above_that_mixture_meV_per_atom": 120}, "notes_on_the_results": {"notes": ["Through its 6 As, Au shares edges with 4 Au, and corners with 6 Au (Au–As–Au 172 to 179°).", "Another structure of this formula, one built by analogy with a form of AuSb₃, in space group P4/mmm, lies 52 meV per atom above the crystal.", "No lower state came from starting with parallel or opposed spins."]}, "run_times": {"relaxation_and_ground_state": ["The learned potential PET-MAD, first guess at the structure, which DFT may not use (4 atoms): 14 s on 4 vCPUs (AMD EPYC).", "r²SCAN single point, 11 runs: from 9 s (4 atoms, 448 k-points, light settings) to 31 s (8 atoms, 200 k-points, spin-polarised, light settings) on 4 vCPUs (AMD EPYC), summing to 3.3 min.", "r²SCAN relaxation (4 atoms, 480 k-points, 6 steps): 23 s on 4 vCPUs (AMD EPYC).", "r²SCAN relaxation (4 atoms, 2,574 k-points, 7 steps): 29 s on 16 vCPUs (AMD EPYC).", "r²SCAN single point with band energies (4 atoms, 540 k-points, bands at 433 k-points): 23 s on 4 vCPUs (AMD EPYC).", "r²SCAN single point with density of states (4 atoms, 2,112 k-points): 45 s on 4 vCPUs (AMD EPYC).", "r²SCAN+SOC single point with density of states (4 atoms, 2,112 k-points): 39 s on 16 vCPUs (AMD EPYC).", "Together these used 38 vCPU-minutes."]}}